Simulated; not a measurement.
{"formula": "Cs2CuNbSe4", "space_group": "Fddd", "property": "relaxed structure and ground state", "method": {"name": "PBEsol", "program": "VASP 6.6.1", "in_general": "The crystal is relaxed with density functional theory in VASP, a plane-wave PAW code, using PBEsol, a GGA functional, with spin. DFT starts from a learned potential's guess (PET-MAD or PET-OMat) where that lies near the starting structure, and from the starting structure too where the guess goes far. A few collinear magnetic orders are tried wherever a moment survives, and the relaxation keeps the starting symmetry unless such an order lowers it. All this is at 0 K, for perfectly ordered crystals, without zero-point energy, spin–orbit coupling, a Hubbard U or long-range dispersion forces. VASP gives the energies, forces and stresses, and our own optimiser moves the atoms and the cell, with the stress corrected for the finite cutoff."}, "structure": {"origin_choice": 2, "cell": {"a": 5.724, "b": 14.453, "c": 25.179}, "sites": [["Cs", "16g", 0.125, 0.125, 0.4462], ["Cu", "8a", 0.125, 0.125, 0.125], ["Nb", "8b", 0.125, 0.125, 0.625], ["Se", "32h", 0.1232, 0.2795, 0.9296]], "relaxed_in": "PBEsol", "starting_structure": "a measured one from the Crystallography Open Database", "before_relaxation": {"space_group": "Fddd", "origin_choice": 2, "cell": {"a": 5.804, "b": 14.486, "c": 25.418}, "sites": [["Cs", "16g", 0.125, 0.125, 0.4469], ["Cu", "8a", 0.125, 0.125, 0.125], ["Nb", "8b", 0.125, 0.125, 0.625], ["Se", "32h", 0.1181, 0.2796, 0.9292]]}}, "values": {"volume_Å3_per_atom": 32.55, "density_g_per_cm3": 4.71, "formation_energy_eV_per_atom": -0.967, "band_gap_eV": 1.65, "least_direct_gap_eV": 2.03, "magnetic_order": "none"}, "measured": ["Measured at 293 K: a = 5.804 Å, b = 14.486 Å and c = 25.418 Å (Rumpf et al., European Journal of Solid State and Inorganic Chemistry 34, 1187, 1997; COD 4030903). The relaxed volume is 2.5% smaller. In the measured cell, the relaxed fractional coordinates put every atom within 0.04 Å of its measured place."], "notes_on_the_results": {"notes": ["Relaxed Cs₂CuNbSe₄: space group Fddd, 16 atoms in the primitive cell, 32.55 Å³ per atom, 4.71 g/cm³", "Neighbours: Cs has 8 Se at 3.65 to 3.88 Å. Cu has 4 Se at 2.42 Å and 2 Nb at 2.86 Å [CuSe₄ tetrahedron]. Nb has 4 Se at 2.41 Å and 2 Cu at 2.86 Å [NbSe₄ tetrahedron]. Se has 1 Nb at 2.41 Å, 1 Cu at 2.42 Å (Nb–Se–Cu 73°) and 4 Cs at 3.65 to 3.88 Å.", "Formation energy: −0.967 eV per atom, from bcc Cs (space group Im-3m), fcc Cu (space group Fm-3m), bcc Nb (space group Im-3m) and trigonal Se (space group P3_121).", "Magnetism: no moments survive from a start with parallel spins.", "Band gap (PBEsol): 1.65 eV, indirect, from a point near k = (0.53, 0.15, 0.96) to Γ. The least direct gap is 2.03 eV, at a point near k = (0.47, 0, 0). Here k is in the reciprocal axes of the conventional cell."]}, "run_times": {"this_calculation": ["VASP, PBEsol single point, 2 runs (16 atoms): 60 s (15 k-points, spin-polarised, light settings) and 81 s (40 k-points) on 32 vCPUs.", "The learned potential PET-OMat, finite-difference Hessian to precondition DFT's relaxation (16 atoms): 9 s on 4 vCPUs (AMD EPYC).", "VASP, PBEsol relaxation (16 atoms, 15 k-points, 4 steps): 3.3 min on 32 vCPUs (AMD EPYC).", "VASP, PBEsol single point with band energies (16 atoms, 20 k-points, bands at 102 k-points): 4.6 min on 32 vCPUs (AMD EPYC).", "Together these used 5.5 vCPU-hours."]}}